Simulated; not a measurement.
{"formula": "RbLaCdCl6", "space_group": "P-31c", "property": "spin–orbit splittings at the band edges", "method": {"name": "r²SCAN with spin–orbit coupling", "program": "dft", "known_error": "In our tests on 11 semiconductors with no atom heavier than tellurium, r²SCAN's split-off energies were typically 5% under the measured ones (in Carrier and Wei, arXiv:cond-mat/0403409), while its gaps are usually too narrow, and its spin splittings have had only one test against measurement (Sakano et al., arXiv:1205.3005)."}, "notes": ["The bands, and so the gap, were made self-consistent with spin–orbit coupling, with no atom moved.", "The crystal has an inversion, which with time reversal keeps every level twofold, so no band's spins are split.", "The remaining notes are on the crystal's structure and ground state.", "The gap of a halide in r²SCAN+rVV10 is typically 25 to 35% too narrow, by our tests."], "values": {"r²SCAN_gap_without_the_coupling_eV": 4.9, "r²SCAN_gap_with_the_coupling_eV": 4.89, "valence_top_at": "Γ", "conduction_bottom_at": "Γ", "valence_spin_splitting_meV": 0, "valence_spin_splitting_coefficient_α_eV_Å": 0, "conduction_spin_splitting_meV": 0, "conduction_spin_splitting_coefficient_α_eV_Å": 0}, "structure": {"cell": {"a": 7.09, "c": 13.617}, "sites": [["Rb", "2b", 0, 0, 0], ["La", "2c", "1/3", "2/3", 0.25], ["Cd", "2d", "2/3", "1/3", 0.25], ["Cl", "12i", 0.0171, 0.3823, 0.6364]], "relaxed_in": "r²SCAN+rVV10", "starting_structure": "a calculated one from the Alexandria database"}, "ground_state": {"method": "r²SCAN+rVV10", "program": "dft", "energy_above_hull_meV_per_atom": 87, "magnetic_order": "none"}, "notes_on_the_results": {"notes": ["Without the coupling, neither edge is a threefold level that lies clear of the other bands, so no split-off energy is given."]}, "run_times": {"this_property": ["r²SCAN single point, 2 runs (18 atoms): 15 s (32 k-points) and 20 s (75 k-points) on 4 vCPUs (Intel Xeon).", "r²SCAN single point with band energies (18 atoms, 32 k-points, bands at 28 k-points): 8 s on 16 vCPUs (Intel Xeon).", "r²SCAN single point with band energies (18 atoms, 32 k-points, bands at 3 k-points): 21 s on 4 vCPUs (Intel Xeon).", "r²SCAN+SOC single point with band energies (18 atoms, 32 k-points, with a search for the band edges over many further k-points): 21 s on 16 vCPUs (Intel Xeon).", "Together these used 11 vCPU-minutes."]}}